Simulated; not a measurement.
{"material": "amorphous Al₀.₈Dy₀.₂O₁.₅ on GaN", "family": "amorphous insulators on GaN and silicon carbide", "design": {"channel": "GaN", "host": "Al", "guest": "Dy", "share": 0.2, "nitrogen": 0}, "what": "one periodic stack of amorphous Al₀.₈Dy₀.₂O₁.₅ and GaN(0001), with two interfaces", "formula": "Al40Dy10Ga120H18N120O84", "method": "Quenched from the melt with the learned potential PET-MAD, and partly relaxed in r²SCAN (our DFT code) with the channel's inner planes held. The barriers use this stack's line-up, HSE06 edges for the channel, and dielectric-dependent PBE0 edges for the vibrating glass. The channel is two mirrored halves, whose backs are capped with hydrogen and face each other across a gap.", "check_against_measurements": {"summary": "Barriers for holes were compared with 18 photoemission values from three groups, mostly of simple oxides on GaN. A change of insulator within one group's values was 0.63 eV off, against 1.03 eV for predicting no change, but among the metal oxides alone it was hardly better than predicting no change. Barriers for electrons failed the same check (1.6 eV off, no better than no change), and oxynitrides, the interface's own dipole and the other properties are unchecked.", "properties": {"barrier for holes": {"bar": "missed, with an error in a change of 0.63 eV, where 0.5 was allowed and predicting no change gives 1.03", "least_change_taken_as_resolved": "0.65 eV"}}, "failed": {"barrier for electrons": "an error in a change of 1.63 eV, against a bar of 0.50 and 1.60 for predicting no change"}}, "known_limit": "Against 12 measured cases on GaN and SiC, ten of this method's conduction edges were within about 0.8 eV, as often high as low. MgO's was about 3 eV too low, and that of an oxide of Al and Ti 1.5 eV too high. So a change in the barrier for electrons between insulators was no better than predicting none. Where our DFT code holds a lanthanide's 4f shell in the core, it uses pslibrary's PAW files with an added f projector. That projector was set by agreement with VASP, so a repeat in VASP isn't wholly independent.", "caveats": ["The learned potential treated Dy as Y. DFT has Dy with its 4f shell in the core, so the edges leave out any 4f levels.", "By our own rule, a cell is partly crystallised if its cations' strongest Bragg peak is over half a perfect crystal's. Glassy ones have 0.15 to 0.4 of it, and some lie between.", "The hybrid's gaps of these glasses can miss those of real films by about 2 eV either way. Silica's is 9.9 eV against a measured 8.9 (Afanas'ev and Stesmans, 2000), and MgO's barriers on GaN are 2.3 eV for holes and 0.1 for electrons, against a measured 1.2 and 2.8 (Supardan and colleagues, 2019)."], "against_photoemission": "This very pair wasn't compared. In the check's Al₂O₃ on GaN, the insulator's conduction edge over the channel's valence edge is 0.13 eV above the median of 3 series of measurements (whose values span 0.8 eV), and the barrier for holes is within 0.1 eV of the median of 2 series of measurements (whose values span 0.8 eV). This design may miss by another amount.", "quench_ps": 13.8, "partly_crystallised": false, "strongest_bragg_peak_of_the_cations": 0.178, "barriers_ev": {"electrons": 2.109, "holes": 1.564}, "r2scan_gap_at_one_k_point_ev": 2.234, "largest_force_left_ev_angstrom": 0.115, "structure_from_learned_potential": {"lattice_angstrom": [[9.567, 5.524, 0.0], [-9.567, 5.524, 0.0], [0.0, 0.0, 45.882]], "sites_fractional": [["Ga", 0.9986, 0.505, 0.6127], ["Ga", 0.1653, 0.8345, 0.6138], ["Ga", 0.9987, 0.999, 0.6097], ["Ga", 0.168, 0.3329, 0.6115], ["Ga", 0.3327, 0.6591, 0.6117], ["Ga", 0.3339, 0.1641, 0.6117], ["Ga", 0.5001, 0.4961, 0.61], ["Ga", 0.665, 0.832, 0.6091], ["Ga", 0.4974, 0.994, 0.6089], ["Ga", 0.6608, 0.3284, 0.6108], ["Ga", 0.8335, 0.6676, 0.6104], ["Ga", 0.8317, 0.1681, 0.6115], ["N", 0.1684, 0.667, 0.5989], ["N", 0.3314, 0.9965, 0.5978], ["N", 0.1666, 0.1656, 0.5977], ["N", 0.3332, 0.4965, 0.5967], ["N", 0.4964, 0.8267, 0.5966], ["N", 0.498, 0.3294, 0.5962], ["N", 0.6662, 0.6654, 0.597], ["N", 0.8313, 0.0018, 0.5971], ["N", 0.6646, 0.1641, 0.5968], ["N", 0.8292, 0.4974, 0.5983], ["N", 0.0001, 0.8331, 0.5965], ["N", 0.9999, 0.3364, 0.5988], ["Ga", 0.1671, 0.6671, 0.5558], ["Ga", 0.3321, 0.9992, 0.5551], ["Ga", 0.1671, 0.167, 0.555], ["Ga", 0.3334, 0.4998, 0.5546], ["Ga", 0.499, 0.8319, 0.5543], ["Ga", 0.4996, 0.3323, 0.5544], ["Ga", 0.6667, 0.6663, 0.5545], ["Ga", 0.8335, 0.0009, 0.5546], ["Ga", 0.6669, 0.1666, 0.5545], ["Ga", 0.8328, 0.4994, 0.5552], ["Ga", 0.0007, 0.8333, 0.5546], ["Ga", 0.0005, 0.3344, 0.5556], ["N", 0.0, 0.5, 0.541], ["N", 0.1667, 0.8333, 0.541], ["N", 0.0, 0.0, 0.541], ["N", 0.1667, 0.3333, 0.541], ["N", 0.3333, 0.6667, 0.541], ["N", 0.3333, 0.1667, 0.541], ["N", 0.5, 0.5, 0.541], ["N", 0.6667, 0.8333, 0.541], ["N", 0.5, 0.0, 0.541], ["N", 0.6667, 0.3333, 0.541], ["N", 0.8333, 0.6667, 0.541], ["N", 0.8333, 0.1667, 0.541], ["Ga", 0.0, 0.5, 0.4983], ["Ga", 0.1667, 0.8333, 0.4983], ["Ga", 0.0, 0.0, 0.4983], ["Ga", 0.1667, 0.3333, 0.4983], ["Ga", 0.3333, 0.6667, 0.4983], ["Ga", 0.3333, 0.1667, 0.4983], ["Ga", 0.5, 0.5, 0.4983], ["Ga", 0.6667, 0.8333, 0.4983], ["Ga", 0.5, 0.0, 0.4983], ["Ga", 0.6667, 0.3333, 0.4983], ["Ga", 0.8333, 0.6667, 0.4983], ["Ga", 0.8333, 0.1667, 0.4983], ["N", 0.1667, 0.6667, 0.4844], ["N", 0.3333, 1.0, 0.4844], ["N", 0.1667, 0.1667, 0.4844], ["N", 0.3333, 0.5, 0.4844], ["N", 0.5, 0.8333, 0.4844], ["N", 0.5, 0.3333, 0.4844], ["N", 0.6667, 0.6667, 0.4844], ["N", 0.8333, 1.0, 0.4844], ["N", 0.6667, 0.1667, 0.4844], ["N", 0.8333, 0.5, 0.4844], ["N", 0.0, 0.8333, 0.4844], ["N", 1.0, 0.3333, 0.4844], ["Ga", 0.1667, 0.6667, 0.4417], ["Ga", 0.3333, 1.0, 0.4417], ["Ga", 0.1667, 0.1667, 0.4417], ["Ga", 0.3333, 0.5, 0.4417], ["Ga", 0.5, 0.8333, 0.4417], ["Ga", 0.5, 0.3333, 0.4417], ["Ga", 0.6667, 0.6667, 0.4417], ["Ga", 0.8333, 1.0, 0.4417], ["Ga", 0.6667, 0.1667, 0.4417], ["Ga", 0.8333, 0.5, 0.4417], ["Ga", 0.0, 0.8333, 0.4417], ["Ga", 1.0, 0.3333, 0.4417], ["N", 0.0, 0.5, 0.4278], ["N", 0.1667, 0.8333, 0.4278], ["N", 0.0, 0.0, 0.4278], ["N", 0.1667, 0.3333, 0.4278], ["N", 0.3333, 0.6667, 0.4278], ["N", 0.3333, 0.1667, 0.4278], ["N", 0.5, 0.5, 0.4278], ["N", 0.6667, 0.8333, 0.4278], ["N", 0.5, 0.0, 0.4278], ["N", 0.6667, 0.3333, 0.4278], ["N", 0.8333, 0.6667, 0.4278], ["N", 0.8333, 0.1667, 0.4278], ["Ga", 0.0, 0.5, 0.3851], ["Ga", 0.1667, 0.8333, 0.3851], ["Ga", 0.0, 0.0, 0.3851], ["Ga", 0.1667, 0.3333, 0.3851], ["Ga", 0.3333, 0.6667, 0.3851], ["Ga", 0.3333, 0.1667, 0.3851], ["Ga", 0.5, 0.5, 0.3851], ["Ga", 0.6667, 0.8333, 0.3851], ["Ga", 0.5, 0.0, 0.3851], ["Ga", 0.6667, 0.3333, 0.3851], ["Ga", 0.8333, 0.6667, 0.3851], ["Ga", 0.8333, 0.1667, 0.3851], ["N", 0.1667, 0.6667, 0.3711], ["N", 0.3333, 1.0, 0.3711], ["N", 0.1667, 0.1667, 0.3711], ["N", 0.3333, 0.5, 0.3711], ["N", 0.5, 0.8333, 0.3711], ["N", 0.5, 0.3333, 0.3711], ["N", 0.6667, 0.6667, 0.3711], ["N", 0.8333, 1.0, 0.3711], ["N", 0.6667, 0.1667, 0.3711], ["N", 0.8333, 0.5, 0.3711], ["N", 0.0, 0.8333, 0.3711], ["N", 1.0, 0.3333, 0.3711], ["H", 0.3333, 1.0, 0.3489], ["H", 0.1667, 0.1667, 0.3489], ["H", 0.3333, 0.5, 0.3489], ["H", 0.5, 0.8333, 0.3489], ["H", 0.6667, 0.6667, 0.3489], ["H", 0.6667, 0.1667, 0.3489], ["H", 0.8333, 0.5, 0.3489], ["H", 0.0, 0.8333, 0.3489], ["H", 1.0, 0.3333, 0.3489], ["Ga", 0.0035, 0.5012, 0.9992], ["Ga", 0.1741, 0.8361, 0.0035], ["Ga", 0.0025, 0.0004, 0.0014], ["Ga", 0.1681, 0.327, 0.9991], ["Ga", 0.3362, 0.6651, 0.9991], ["Ga", 0.3362, 0.1644, 0.0003], ["Ga", 0.5089, 0.5033, 0.9987], ["Ga", 0.6723, 0.8346, 0.0012], ["Ga", 0.5012, 0.9984, 0.0016], ["Ga", 0.6715, 0.3265, 0.9978], ["Ga", 0.8415, 0.6678, 0.0008], ["Ga", 0.8313, 0.164, 0.9997], ["N", 0.1703, 0.6641, 0.0145], ["N", 0.339, 0.003, 0.0161], ["N", 0.1712, 0.1665, 0.0144], ["N", 0.3375, 0.4971, 0.0125], ["N", 0.502, 0.8295, 0.0134], ["N", 0.5062, 0.3345, 0.0122], ["N", 0.6728, 0.6677, 0.0141], ["N", 0.8349, 0.001, 0.0151], ["N", 0.6684, 0.1643, 0.0149], ["N", 0.8354, 0.4969, 0.0128], ["N", 0.0041, 0.8345, 0.0149], ["N", 0.0013, 0.3317, 0.0125], ["Ga", 0.1671, 0.6656, 0.0568], ["Ga", 0.3346, 0.0012, 0.0577], ["Ga", 0.1676, 0.1672, 0.0567], ["Ga", 0.3342, 0.4995, 0.0558], ["Ga", 0.4999, 0.8325, 0.0565], ["Ga", 0.5014, 0.3336, 0.0556], ["Ga", 0.6672, 0.6665, 0.0566], ["Ga", 0.8334, 0.0004, 0.057], ["Ga", 0.6673, 0.1669, 0.0568], ["Ga", 0.8333, 0.4989, 0.056], ["Ga", 0.0003, 0.8338, 0.0572], ["Ga", 0.0001, 0.333, 0.0558], ["N", 0.0, 0.5, 0.0706], ["N", 0.1667, 0.8333, 0.0706], ["N", 0.0, 0.0, 0.0706], ["N", 0.1667, 0.3333, 0.0706], ["N", 0.3333, 0.6667, 0.0706], ["N", 0.3333, 0.1667, 0.0706], ["N", 0.5, 0.5, 0.0706], ["N", 0.6667, 0.8333, 0.0706], ["N", 0.5, 0.0, 0.0706], ["N", 0.6667, 0.3333, 0.0706], ["N", 0.8333, 0.6667, 0.0706], ["N", 0.8333, 0.1667, 0.0706], ["Ga", 0.0, 0.5, 0.1132], ["Ga", 0.1667, 0.8333, 0.1132], ["Ga", 0.0, 0.0, 0.1132], ["Ga", 0.1667, 0.3333, 0.1132], ["Ga", 0.3333, 0.6667, 0.1132], ["Ga", 0.3333, 0.1667, 0.1132], ["Ga", 0.5, 0.5, 0.1132], ["Ga", 0.6667, 0.8333, 0.1132], ["Ga", 0.5, 0.0, 0.1132], ["Ga", 0.6667, 0.3333, 0.1132], ["Ga", 0.8333, 0.6667, 0.1132], ["Ga", 0.8333, 0.1667, 0.1132], ["N", 0.1667, 0.6667, 0.1272], ["N", 0.3333, 1.0, 0.1272], ["N", 0.1667, 0.1667, 0.1272], ["N", 0.3333, 0.5, 0.1272], ["N", 0.5, 0.8333, 0.1272], ["N", 0.5, 0.3333, 0.1272], ["N", 0.6667, 0.6667, 0.1272], ["N", 0.8333, 1.0, 0.1272], ["N", 0.6667, 0.1667, 0.1272], ["N", 0.8333, 0.5, 0.1272], ["N", 0.0, 0.8333, 0.1272], ["N", 1.0, 0.3333, 0.1272], ["Ga", 0.1667, 0.6667, 0.1698], ["Ga", 0.3333, 1.0, 0.1698], ["Ga", 0.1667, 0.1667, 0.1698], ["Ga", 0.3333, 0.5, 0.1698], ["Ga", 0.5, 0.8333, 0.1698], ["Ga", 0.5, 0.3333, 0.1698], ["Ga", 0.6667, 0.6667, 0.1698], ["Ga", 0.8333, 1.0, 0.1698], ["Ga", 0.6667, 0.1667, 0.1698], ["Ga", 0.8333, 0.5, 0.1698], ["Ga", 0.0, 0.8333, 0.1698], ["Ga", 1.0, 0.3333, 0.1698], ["N", 0.0, 0.5, 0.1838], ["N", 0.1667, 0.8333, 0.1838], ["N", 0.0, 0.0, 0.1838], ["N", 0.1667, 0.3333, 0.1838], ["N", 0.3333, 0.6667, 0.1838], ["N", 0.3333, 0.1667, 0.1838], ["N", 0.5, 0.5, 0.1838], ["N", 0.6667, 0.8333, 0.1838], ["N", 0.5, 0.0, 0.1838], ["N", 0.6667, 0.3333, 0.1838], ["N", 0.8333, 0.6667, 0.1838], ["N", 0.8333, 0.1667, 0.1838], ["Ga", 0.0, 0.5, 0.2264], ["Ga", 0.1667, 0.8333, 0.2264], ["Ga", 0.0, 0.0, 0.2264], ["Ga", 0.1667, 0.3333, 0.2264], ["Ga", 0.3333, 0.6667, 0.2264], ["Ga", 0.3333, 0.1667, 0.2264], ["Ga", 0.5, 0.5, 0.2264], ["Ga", 0.6667, 0.8333, 0.2264], ["Ga", 0.5, 0.0, 0.2264], ["Ga", 0.6667, 0.3333, 0.2264], ["Ga", 0.8333, 0.6667, 0.2264], ["Ga", 0.8333, 0.1667, 0.2264], ["N", 0.1667, 0.6667, 0.2404], ["N", 0.3333, 1.0, 0.2404], ["N", 0.1667, 0.1667, 0.2404], ["N", 0.3333, 0.5, 0.2404], ["N", 0.5, 0.8333, 0.2404], ["N", 0.5, 0.3333, 0.2404], ["N", 0.6667, 0.6667, 0.2404], ["N", 0.8333, 1.0, 0.2404], ["N", 0.6667, 0.1667, 0.2404], ["N", 0.8333, 0.5, 0.2404], ["N", 0.0, 0.8333, 0.2404], ["N", 1.0, 0.3333, 0.2404], ["H", 0.3333, 1.0, 0.2626], ["H", 0.1667, 0.1667, 0.2626], ["H", 0.3333, 0.5, 0.2626], ["H", 0.5, 0.8333, 0.2626], ["H", 0.6667, 0.6667, 0.2626], ["H", 0.6667, 0.1667, 0.2626], ["H", 0.8333, 0.5, 0.2626], ["H", 0.0, 0.8333, 0.2626], ["H", 1.0, 0.3333, 0.2626], ["O", 0.2754, 0.2015, 0.8382], ["O", 0.3182, 0.6332, 0.9588], ["O", 0.7672, 0.361, 0.819], ["O", 0.1965, 0.9706, 0.9183], ["O", 0.8554, 0.3395, 0.7165], ["O", 0.1156, 0.0008, 0.7233], ["O", 0.2679, 0.5241, 0.8513], ["Al", 0.9972, 0.6859, 0.6682], ["Al", 0.3602, 0.7531, 0.7806], ["O", 0.7602, 0.7203, 0.9094], ["Al", 0.594, 0.8814, 0.886], ["O", 0.6752, 0.0314, 0.91], ["Al", 0.1587, 0.4785, 0.9473], ["O", 0.0254, 0.7203, 0.7719], ["O", 0.5722, 0.3585, 0.7064], ["O", 0.6875, 0.9682, 0.7381], ["Al", 0.1241, 0.731, 0.8039], ["O", 0.407, 0.9032, 0.7572], ["O", 0.6642, 0.1053, 0.8507], ["Al", 0.9423, 0.4407, 0.8353], ["Al", 0.4631, 0.4228, 0.7219], ["Al", 0.8701, 0.8781, 0.8863], ["Al", 0.3563, 0.4833, 0.6712], ["Al", 0.6757, 0.3027, 0.7277], ["O", 0.6686, 0.83, 0.6508], ["Dy", 0.8706, 0.168, 0.7461], ["O", 0.0193, 0.6222, 0.8335], ["Dy", 0.9998, 0.5582, 0.7422], ["O", 0.7604, 0.6203, 0.8037], ["O", 0.4, 0.6566, 0.7518], ["O", 0.6176, 0.2847, 0.6508], ["O", 0.3016, 0.1198, 0.7782], ["O", 0.1421, 0.829, 0.6529], ["O", 0.3366, 0.1636, 0.6518], ["Al", 0.8333, 0.0025, 0.9459], ["Al", 0.6684, 0.6004, 0.8801], ["Al", 0.1452, 0.4261, 0.8772], ["Al", 0.7014, 0.1759, 0.8152], ["Al", 0.4299, 0.6563, 0.8428], ["O", 0.6103, 0.1234, 0.7004], ["O", 0.0302, 0.5197, 0.9582], ["O", 0.8555, 0.6815, 0.96], ["Dy", 0.6533, 0.7563, 0.7313], ["O", 0.346, 0.2586, 0.9018], ["O", 0.8201, 0.8686, 0.8057], ["Al", 0.1448, 0.4351, 0.7902], ["Al", 0.7067, 0.6872, 0.9464], ["O", 0.3508, 0.9951, 0.8618], ["Al", 0.9032, 0.0522, 0.8032], ["O", 0.7034, 0.8354, 0.9601], ["O", 0.1595, 0.3285, 0.9581], ["O", 0.5732, 0.6254, 0.8504], ["O", 0.1829, 0.6697, 0.7188], ["Al", 0.3567, 0.695, 0.9218], ["Al", 0.9584, 0.832, 0.7221], ["Al", 0.5434, 0.989, 0.7281], ["O", 0.2828, 0.2949, 0.7412], ["O", 0.7899, 0.1262, 0.9597], ["O", 0.6181, 0.4327, 0.8895], ["O", 0.4742, 0.8277, 0.8551], ["Dy", 0.4574, 0.2301, 0.8681], ["O", 0.3153, 0.8266, 0.9159], ["O", 0.0516, 0.8463, 0.8165], ["O", 0.3452, 0.3267, 0.6902], ["Al", 0.9103, 0.7751, 0.7877], ["O", 0.8332, 0.8492, 0.7], ["Al", 0.114, 0.1319, 0.856], ["O", 0.4763, 0.8245, 0.7023], ["O", 0.5588, 0.5299, 0.9583], ["O", 0.4894, 0.5837, 0.7022], ["Al", 0.645, 0.1473, 0.664], ["O", 0.1979, 0.8515, 0.9644], ["Al", 0.5103, 0.8213, 0.6647], ["O", 0.0776, 0.7452, 0.885], ["O", 0.0408, 0.9559, 0.8697], ["Al", 0.0086, 0.7698, 0.8519], ["Al", 0.3431, 0.27, 0.8038], ["Al", 0.4451, 0.9536, 0.8367], ["O", 0.2925, 0.4026, 0.7933], ["O", 0.1821, 0.612, 0.785], ["O", 0.2025, 0.5263, 0.9105], ["O", 0.6685, 0.2898, 0.9581], ["O", 0.0067, 0.3633, 0.8124], ["O", 0.4629, 0.6873, 0.8036], ["Al", 0.4303, 0.0609, 0.7749], ["Al", 0.8257, 0.8378, 0.6629], ["O", 0.1067, 0.2482, 0.8837], ["Dy", 0.5177, 0.3322, 0.9337], ["O", 0.9745, 0.9931, 0.6499], ["O", 0.313, 0.8379, 0.8101], ["O", 0.8278, 0.7133, 0.859], ["O", 0.9898, 0.53, 0.6534], ["Al", 0.4376, 0.5534, 0.7778], ["O", 0.1769, 0.3477, 0.6517], ["O", 0.2312, 0.483, 0.6999], ["O", 0.9665, 0.3834, 0.8701], ["O", 0.4879, 0.9951, 0.9618], ["O", 0.5092, 0.7267, 0.906], ["O", 0.7438, 0.9, 0.8672], ["O", 0.8528, 0.7954, 0.7528], ["O", 0.0215, 0.1036, 0.7722], ["O", 0.4957, 0.1308, 0.9169], ["Al", 0.2444, 0.8939, 0.8902], ["O", 0.7523, 0.4242, 0.7588], ["O", 0.5215, 0.3586, 0.8072], ["O", 0.9721, 0.1195, 0.8369], ["O", 0.7896, 0.1156, 0.7924], ["O", 0.9128, 0.0189, 0.9115], ["O", 0.5456, 0.5273, 0.7545], ["O", 0.9899, 0.0254, 0.9627], ["Al", 0.3416, 0.9977, 0.9427], ["Dy", 0.1526, 0.1221, 0.6797], ["Al", 0.6941, 0.4415, 0.7939], ["Al", 0.1709, 0.1155, 0.754], ["Al", 0.1716, 0.3491, 0.7263], ["Dy", 0.996, 0.3586, 0.6774], ["O", 0.5685, 0.1526, 0.7501], ["O", 0.4903, 0.4661, 0.6493], ["Al", 0.7277, 0.7266, 0.829], ["Dy", 0.8547, 0.1468, 0.8755], ["O", 0.0325, 0.2102, 0.7073], ["O", 0.9607, 0.6902, 0.7053], ["Dy", 0.0449, 0.7142, 0.9345], ["O", 0.3776, 0.6542, 0.6517], ["O", 0.0817, 0.383, 0.7536], ["O", 0.5171, 0.0876, 0.8084], ["O", 0.8493, 0.6966, 0.6507], ["Al", 0.4854, 0.3175, 0.6689], ["Al", 0.6311, 0.1193, 0.9395], ["O", 0.5274, 0.9781, 0.6488], ["Al", 0.3305, 0.659, 0.716], ["O", 0.8167, 0.1942, 0.6517], ["O", 0.3342, 0.1545, 0.96], ["Dy", 0.1525, 0.1461, 0.9267]]}, "structure_after_r2scan": {"lattice_angstrom": [[9.567, 5.524, 0.0], [-9.567, 5.524, 0.0], [0.0, 0.0, 45.882]], "sites_fractional": [["Ga", 0.9966, 0.5062, 0.6131], ["Ga", 0.1631, 0.8344, 0.6143], ["Ga", 0.9972, 0.9995, 0.6101], ["Ga", 0.1661, 0.3339, 0.6121], ["Ga", 0.3312, 0.66, 0.6117], ["Ga", 0.3317, 0.1641, 0.6122], ["Ga", 0.498, 0.4962, 0.61], ["Ga", 0.6635, 0.8329, 0.6093], ["Ga", 0.4961, 0.9947, 0.609], ["Ga", 0.6588, 0.3291, 0.6111], ["Ga", 0.8319, 0.6686, 0.6108], ["Ga", 0.8303, 0.1693, 0.6121], ["N", 0.1669, 0.6675, 0.599], ["N", 0.3298, 0.9968, 0.5981], ["N", 0.1649, 0.1665, 0.598], ["N", 0.3313, 0.4971, 0.5968], ["N", 0.4954, 0.8276, 0.5966], ["N", 0.4961, 0.3293, 0.5963], ["N", 0.6647, 0.6662, 0.5972], ["N", 0.83, 0.003, 0.5974], ["N", 0.6634, 0.165, 0.597], ["N", 0.8273, 0.4983, 0.5984], ["N", 0.9986, 0.8338, 0.5967], ["N", 0.9981, 0.3374, 0.5991], ["Ga", 0.1669, 0.6673, 0.5559], ["Ga", 0.3319, 0.9993, 0.5553], ["Ga", 0.167, 0.1672, 0.5553], ["Ga", 0.3328, 0.4997, 0.5547], ["Ga", 0.499, 0.832, 0.5543], ["Ga", 0.4993, 0.3324, 0.5545], ["Ga", 0.6666, 0.6663, 0.5547], ["Ga", 0.8332, 0.0011, 0.5548], ["Ga", 0.6667, 0.1669, 0.5547], ["Ga", 0.8326, 0.4997, 0.5553], ["Ga", 0.0006, 0.8335, 0.5548], ["Ga", 0.0001, 0.3344, 0.5558], ["N", 0.0, 0.5, 0.541], ["N", 0.1667, 0.8333, 0.541], ["N", 0.0, 0.0, 0.541], ["N", 0.1667, 0.3333, 0.541], ["N", 0.3333, 0.6667, 0.541], ["N", 0.3333, 0.1667, 0.541], ["N", 0.5, 0.5, 0.541], ["N", 0.6667, 0.8333, 0.541], ["N", 0.5, 0.0, 0.541], ["N", 0.6667, 0.3333, 0.541], ["N", 0.8333, 0.6667, 0.541], ["N", 0.8333, 0.1667, 0.541], ["Ga", 0.0, 0.5, 0.4983], ["Ga", 0.1667, 0.8333, 0.4983], ["Ga", 0.0, 0.0, 0.4983], ["Ga", 0.1667, 0.3333, 0.4983], ["Ga", 0.3333, 0.6667, 0.4983], ["Ga", 0.3333, 0.1667, 0.4983], ["Ga", 0.5, 0.5, 0.4983], ["Ga", 0.6667, 0.8333, 0.4983], ["Ga", 0.5, 0.0, 0.4983], ["Ga", 0.6667, 0.3333, 0.4983], ["Ga", 0.8333, 0.6667, 0.4983], ["Ga", 0.8333, 0.1667, 0.4983], ["N", 0.1667, 0.6667, 0.4844], ["N", 0.3333, 1.0, 0.4844], ["N", 0.1667, 0.1667, 0.4844], ["N", 0.3333, 0.5, 0.4844], ["N", 0.5, 0.8333, 0.4844], ["N", 0.5, 0.3333, 0.4844], ["N", 0.6667, 0.6667, 0.4844], ["N", 0.8333, 1.0, 0.4844], ["N", 0.6667, 0.1667, 0.4844], ["N", 0.8333, 0.5, 0.4844], ["N", 0.0, 0.8333, 0.4844], ["N", 1.0, 0.3333, 0.4844], ["Ga", 0.1667, 0.6667, 0.4417], ["Ga", 0.3333, 1.0, 0.4417], ["Ga", 0.1667, 0.1667, 0.4417], ["Ga", 0.3333, 0.5, 0.4417], ["Ga", 0.5, 0.8333, 0.4417], ["Ga", 0.5, 0.3333, 0.4417], ["Ga", 0.6667, 0.6667, 0.4417], ["Ga", 0.8333, 1.0, 0.4417], ["Ga", 0.6667, 0.1667, 0.4417], ["Ga", 0.8333, 0.5, 0.4417], ["Ga", 0.0, 0.8333, 0.4417], ["Ga", 1.0, 0.3333, 0.4417], ["N", 0.0, 0.5, 0.4278], ["N", 0.1667, 0.8333, 0.4278], ["N", 0.0, 0.0, 0.4278], ["N", 0.1667, 0.3333, 0.4278], ["N", 0.3333, 0.6667, 0.4278], ["N", 0.3333, 0.1667, 0.4278], ["N", 0.5, 0.5, 0.4278], ["N", 0.6667, 0.8333, 0.4278], ["N", 0.5, 0.0, 0.4278], ["N", 0.6667, 0.3333, 0.4278], ["N", 0.8333, 0.6667, 0.4278], ["N", 0.8333, 0.1667, 0.4278], ["Ga", 0.0, 0.5, 0.3851], ["Ga", 0.1667, 0.8333, 0.3851], ["Ga", 0.0, 0.0, 0.3851], ["Ga", 0.1667, 0.3333, 0.3851], ["Ga", 0.3333, 0.6667, 0.3851], ["Ga", 0.3333, 0.1667, 0.3851], ["Ga", 0.5, 0.5, 0.3851], ["Ga", 0.6667, 0.8333, 0.3851], ["Ga", 0.5, 0.0, 0.3851], ["Ga", 0.6667, 0.3333, 0.3851], ["Ga", 0.8333, 0.6667, 0.3851], ["Ga", 0.8333, 0.1667, 0.3851], ["N", 0.1667, 0.6667, 0.3711], ["N", 0.3333, 1.0, 0.3711], ["N", 0.1667, 0.1667, 0.3711], ["N", 0.3333, 0.5, 0.3711], ["N", 0.5, 0.8333, 0.3711], ["N", 0.5, 0.3333, 0.3711], ["N", 0.6667, 0.6667, 0.3711], ["N", 0.8333, 1.0, 0.3711], ["N", 0.6667, 0.1667, 0.3711], ["N", 0.8333, 0.5, 0.3711], ["N", 0.0, 0.8333, 0.3711], ["N", 1.0, 0.3333, 0.3711], ["H", 0.3333, 1.0, 0.3489], ["H", 0.1667, 0.1667, 0.3489], ["H", 0.3333, 0.5, 0.3489], ["H", 0.5, 0.8333, 0.3489], ["H", 0.6667, 0.6667, 0.3489], ["H", 0.6667, 0.1667, 0.3489], ["H", 0.8333, 0.5, 0.3489], ["H", 0.0, 0.8333, 0.3489], ["H", 1.0, 0.3333, 0.3489], ["Ga", 0.0027, 0.5031, 0.9991], ["Ga", 0.1734, 0.8379, 0.0032], ["Ga", 0.0019, 0.0029, 0.0013], ["Ga", 0.1674, 0.3295, 0.999], ["Ga", 0.3357, 0.6677, 0.999], ["Ga", 0.3352, 0.167, 0.0002], ["Ga", 0.5087, 0.5052, 0.9986], ["Ga", 0.6718, 0.8365, 0.0014], ["Ga", 0.5, 0.0, 0.0016], ["Ga", 0.6701, 0.3283, 0.9974], ["Ga", 0.8411, 0.6699, 0.0006], ["Ga", 0.8299, 0.1656, 0.9998], ["N", 0.1701, 0.6663, 0.0145], ["N", 0.3381, 0.005, 0.016], ["N", 0.1704, 0.169, 0.0144], ["N", 0.3374, 0.4998, 0.0124], ["N", 0.5017, 0.8316, 0.0134], ["N", 0.5057, 0.3365, 0.0124], ["N", 0.6727, 0.6697, 0.0142], ["N", 0.8343, 0.0029, 0.0152], ["N", 0.6672, 0.1662, 0.0149], ["N", 0.8347, 0.4987, 0.0127], ["N", 0.0037, 0.8366, 0.0148], ["N", 0.0004, 0.3335, 0.0125], ["Ga", 0.1671, 0.666, 0.0567], ["Ga", 0.3342, 0.0014, 0.0575], ["Ga", 0.1675, 0.1674, 0.0566], ["Ga", 0.3341, 0.4998, 0.0556], ["Ga", 0.4998, 0.8328, 0.0564], ["Ga", 0.5013, 0.3339, 0.0555], ["Ga", 0.6673, 0.6668, 0.0566], ["Ga", 0.8334, 0.0008, 0.057], ["Ga", 0.667, 0.1672, 0.0567], ["Ga", 0.8331, 0.4991, 0.0559], ["Ga", 0.0001, 0.8339, 0.057], ["Ga", 0.9999, 0.3332, 0.0558], ["N", 0.0, 0.5, 0.0706], ["N", 0.1667, 0.8333, 0.0706], ["N", 0.0, 0.0, 0.0706], ["N", 0.1667, 0.3333, 0.0706], ["N", 0.3333, 0.6667, 0.0706], ["N", 0.3333, 0.1667, 0.0706], ["N", 0.5, 0.5, 0.0706], ["N", 0.6667, 0.8333, 0.0706], ["N", 0.5, 0.0, 0.0706], ["N", 0.6667, 0.3333, 0.0706], ["N", 0.8333, 0.6667, 0.0706], ["N", 0.8333, 0.1667, 0.0706], ["Ga", 0.0, 0.5, 0.1132], ["Ga", 0.1667, 0.8333, 0.1132], ["Ga", 0.0, 0.0, 0.1132], ["Ga", 0.1667, 0.3333, 0.1132], ["Ga", 0.3333, 0.6667, 0.1132], ["Ga", 0.3333, 0.1667, 0.1132], ["Ga", 0.5, 0.5, 0.1132], ["Ga", 0.6667, 0.8333, 0.1132], ["Ga", 0.5, 0.0, 0.1132], ["Ga", 0.6667, 0.3333, 0.1132], ["Ga", 0.8333, 0.6667, 0.1132], ["Ga", 0.8333, 0.1667, 0.1132], ["N", 0.1667, 0.6667, 0.1272], ["N", 0.3333, 1.0, 0.1272], ["N", 0.1667, 0.1667, 0.1272], ["N", 0.3333, 0.5, 0.1272], ["N", 0.5, 0.8333, 0.1272], ["N", 0.5, 0.3333, 0.1272], ["N", 0.6667, 0.6667, 0.1272], ["N", 0.8333, 1.0, 0.1272], ["N", 0.6667, 0.1667, 0.1272], ["N", 0.8333, 0.5, 0.1272], ["N", 0.0, 0.8333, 0.1272], ["N", 1.0, 0.3333, 0.1272], ["Ga", 0.1667, 0.6667, 0.1698], ["Ga", 0.3333, 1.0, 0.1698], ["Ga", 0.1667, 0.1667, 0.1698], ["Ga", 0.3333, 0.5, 0.1698], ["Ga", 0.5, 0.8333, 0.1698], ["Ga", 0.5, 0.3333, 0.1698], ["Ga", 0.6667, 0.6667, 0.1698], ["Ga", 0.8333, 1.0, 0.1698], ["Ga", 0.6667, 0.1667, 0.1698], ["Ga", 0.8333, 0.5, 0.1698], ["Ga", 0.0, 0.8333, 0.1698], ["Ga", 1.0, 0.3333, 0.1698], ["N", 0.0, 0.5, 0.1838], ["N", 0.1667, 0.8333, 0.1838], ["N", 0.0, 0.0, 0.1838], ["N", 0.1667, 0.3333, 0.1838], ["N", 0.3333, 0.6667, 0.1838], ["N", 0.3333, 0.1667, 0.1838], ["N", 0.5, 0.5, 0.1838], ["N", 0.6667, 0.8333, 0.1838], ["N", 0.5, 0.0, 0.1838], ["N", 0.6667, 0.3333, 0.1838], ["N", 0.8333, 0.6667, 0.1838], ["N", 0.8333, 0.1667, 0.1838], ["Ga", 0.0, 0.5, 0.2264], ["Ga", 0.1667, 0.8333, 0.2264], ["Ga", 0.0, 0.0, 0.2264], ["Ga", 0.1667, 0.3333, 0.2264], ["Ga", 0.3333, 0.6667, 0.2264], ["Ga", 0.3333, 0.1667, 0.2264], ["Ga", 0.5, 0.5, 0.2264], ["Ga", 0.6667, 0.8333, 0.2264], ["Ga", 0.5, 0.0, 0.2264], ["Ga", 0.6667, 0.3333, 0.2264], ["Ga", 0.8333, 0.6667, 0.2264], ["Ga", 0.8333, 0.1667, 0.2264], ["N", 0.1667, 0.6667, 0.2404], ["N", 0.3333, 1.0, 0.2404], ["N", 0.1667, 0.1667, 0.2404], ["N", 0.3333, 0.5, 0.2404], ["N", 0.5, 0.8333, 0.2404], ["N", 0.5, 0.3333, 0.2404], ["N", 0.6667, 0.6667, 0.2404], ["N", 0.8333, 1.0, 0.2404], ["N", 0.6667, 0.1667, 0.2404], ["N", 0.8333, 0.5, 0.2404], ["N", 0.0, 0.8333, 0.2404], ["N", 1.0, 0.3333, 0.2404], ["H", 0.3333, 1.0, 0.2626], ["H", 0.1667, 0.1667, 0.2626], ["H", 0.3333, 0.5, 0.2626], ["H", 0.5, 0.8333, 0.2626], ["H", 0.6667, 0.6667, 0.2626], ["H", 0.6667, 0.1667, 0.2626], ["H", 0.8333, 0.5, 0.2626], ["H", 0.0, 0.8333, 0.2626], ["H", 1.0, 0.3333, 0.2626], ["O", 0.268, 0.2128, 0.8376], ["O", 0.318, 0.6397, 0.9585], ["O", 0.7607, 0.3705, 0.819], ["O", 0.1901, 0.9749, 0.9189], ["O", 0.8479, 0.3431, 0.7167], ["O", 0.1086, 0.0047, 0.7237], ["O", 0.2621, 0.5356, 0.8514], ["Al", 0.9943, 0.6879, 0.6693], ["Al", 0.3489, 0.7592, 0.7799], ["O", 0.7557, 0.7279, 0.9096], ["Al", 0.5893, 0.8914, 0.8853], ["O", 0.6699, 0.039, 0.9097], ["Al", 0.1585, 0.4845, 0.9472], ["O", 0.0165, 0.731, 0.7709], ["O", 0.5676, 0.3621, 0.7068], ["O", 0.6767, 0.9702, 0.7385], ["Al", 0.1132, 0.7397, 0.8031], ["O", 0.3968, 0.9091, 0.7565], ["O", 0.6694, 0.1223, 0.8509], ["Al", 0.9353, 0.45, 0.8358], ["Al", 0.4586, 0.4281, 0.7219], ["Al", 0.8655, 0.8865, 0.8863], ["Al", 0.3541, 0.4865, 0.6716], ["Al", 0.6707, 0.3095, 0.7284], ["O", 0.6657, 0.832, 0.6509], ["Dy", 0.8618, 0.1707, 0.7457], ["O", 0.0114, 0.6311, 0.833], ["Dy", 0.9902, 0.5632, 0.7426], ["O", 0.7525, 0.6287, 0.8039], ["O", 0.3873, 0.6613, 0.7511], ["O", 0.6136, 0.2862, 0.651], ["O", 0.2965, 0.1277, 0.7783], ["O", 0.1392, 0.8287, 0.6532], ["O", 0.3316, 0.1652, 0.6522], ["Al", 0.831, 0.0059, 0.9463], ["Al", 0.6602, 0.6108, 0.8801], ["Al", 0.1399, 0.4355, 0.8771], ["Al", 0.6978, 0.1854, 0.8153], ["Al", 0.4233, 0.6667, 0.8423], ["O", 0.6029, 0.1251, 0.7005], ["O", 0.0295, 0.5245, 0.9584], ["O", 0.8552, 0.6852, 0.9599], ["Dy", 0.6445, 0.7605, 0.7306], ["O", 0.3401, 0.2583, 0.9005], ["O", 0.8126, 0.8779, 0.8058], ["Al", 0.1353, 0.4431, 0.7901], ["Al", 0.7059, 0.6901, 0.9466], ["O", 0.3447, 0.0057, 0.8614], ["Al", 0.8972, 0.0616, 0.8033], ["O", 0.7026, 0.838, 0.9605], ["O", 0.1592, 0.3341, 0.958], ["O", 0.5662, 0.6358, 0.85], ["O", 0.1667, 0.6679, 0.7162], ["Al", 0.3527, 0.7023, 0.9213], ["Al", 0.9502, 0.8361, 0.7229], ["Al", 0.5352, 0.9937, 0.7282], ["O", 0.2754, 0.299, 0.7415], ["O", 0.7852, 0.1274, 0.96], ["O", 0.6107, 0.4421, 0.889], ["O", 0.47, 0.8396, 0.8542], ["Dy", 0.4528, 0.2431, 0.8653], ["O", 0.3091, 0.8324, 0.9154], ["O", 0.042, 0.8541, 0.8162], ["O", 0.3421, 0.3294, 0.6905], ["Al", 0.9006, 0.7839, 0.7875], ["O", 0.8285, 0.8564, 0.7001], ["Al", 0.1084, 0.142, 0.8559], ["O", 0.4677, 0.8268, 0.7022], ["O", 0.5588, 0.532, 0.9585], ["O", 0.4903, 0.5874, 0.7011], ["Al", 0.6413, 0.1494, 0.6644], ["O", 0.1945, 0.8543, 0.9643], ["Al", 0.5071, 0.8227, 0.6649], ["O", 0.073, 0.7546, 0.8846], ["O", 0.0369, 0.9667, 0.8699], ["Al", 0.0022, 0.7788, 0.8518], ["Al", 0.3359, 0.2799, 0.8032], ["Al", 0.431, 0.9576, 0.8359], ["O", 0.2844, 0.4116, 0.793], ["O", 0.1697, 0.6196, 0.7839], ["O", 0.1988, 0.5337, 0.9106], ["O", 0.6646, 0.2934, 0.9578], ["O", 0.0014, 0.3739, 0.8132], ["O", 0.4503, 0.6952, 0.8029], ["Al", 0.4243, 0.0675, 0.775], ["Al", 0.8232, 0.8405, 0.6632], ["O", 0.103, 0.2583, 0.8839], ["Dy", 0.5123, 0.3342, 0.9324], ["O", 0.973, 0.9949, 0.6501], ["O", 0.3017, 0.8452, 0.8093], ["O", 0.8212, 0.7227, 0.8592], ["O", 0.9849, 0.5319, 0.6536], ["Al", 0.4278, 0.5622, 0.7772], ["O", 0.1727, 0.3504, 0.6522], ["O", 0.2303, 0.487, 0.7005], ["O", 0.9619, 0.3942, 0.8705], ["O", 0.4837, 0.9984, 0.962], ["O", 0.5037, 0.7343, 0.9047], ["O", 0.7396, 0.909, 0.8673], ["O", 0.8412, 0.803, 0.7528], ["O", 0.0153, 0.1108, 0.7721], ["O", 0.489, 0.1324, 0.9176], ["Al", 0.2394, 0.9039, 0.89], ["O", 0.7444, 0.4318, 0.7591], ["O", 0.5139, 0.3628, 0.8083], ["O", 0.9671, 0.129, 0.8368], ["O", 0.7857, 0.1264, 0.7919], ["O", 0.9085, 0.0258, 0.9118], ["O", 0.5358, 0.5334, 0.7545], ["O", 0.9883, 0.0306, 0.9628], ["Al", 0.3377, 0.0022, 0.9427], ["Dy", 0.1475, 0.1276, 0.6805], ["Al", 0.6868, 0.4498, 0.7944], ["Al", 0.1633, 0.1198, 0.7542], ["Al", 0.1647, 0.3549, 0.7273], ["Dy", 0.9919, 0.3638, 0.6784], ["O", 0.5637, 0.1583, 0.7504], ["O", 0.4846, 0.4654, 0.6491], ["Al", 0.7222, 0.737, 0.8292], ["Dy", 0.8506, 0.1563, 0.876], ["O", 0.0278, 0.2156, 0.7079], ["O", 0.9497, 0.6932, 0.706], ["Dy", 0.0432, 0.7189, 0.9339], ["O", 0.3746, 0.6562, 0.6517], ["O", 0.0723, 0.3892, 0.7537], ["O", 0.5123, 0.0926, 0.8085], ["O", 0.8466, 0.6993, 0.6511], ["Al", 0.4809, 0.3187, 0.6692], ["Al", 0.626, 0.1229, 0.9394], ["O", 0.5256, 0.9799, 0.6489], ["Al", 0.3181, 0.6646, 0.7154], ["O", 0.8145, 0.1983, 0.6522], ["O", 0.3307, 0.1595, 0.96], ["Dy", 0.1481, 0.1512, 0.9261]]}, "definitions": "The barrier for holes is the channel's valence edge less the insulator's, and that for electrons is the insulator's conduction edge less the channel's. By our own rule, the glass's valence edge passes over one filled level for every 20 anions, which in oxides usually puts it 0.2 to 0.7 eV under the highest, and with nitrogen can put it further. Its conduction edge passes over up to as many empty levels that are spread over fewer than ten atoms.", "run_times": ["r²SCAN and HSE06 on the channel's crystal in our DFT code (4 atoms): 11 s on 16 vCPUs (Intel Xeon).", "melt, quench and vibrations of the glass with PET-MAD, 6 runs (115 atoms): 1,027 to 2,901 s each on 4 vCPUs (AMD EPYC, Intel Xeon).", "r²SCAN relaxation of the glass in our DFT code, 6 runs (115 atoms): 144 to 357 s each on 16 vCPUs (AMD EPYC, Intel Xeon).", "levels of the glass in our DFT code, once with HSE06 and twice with dielectric-dependent PBE0, 6 runs (115 atoms): 161 to 325 s each on 16 vCPUs (AMD EPYC, Intel Xeon).", "melt and quench of the insulator on the channel with PET-MAD, 10 runs (302 atoms): 867 to 1,705 s each on 16 vCPUs (AMD EPYC, Intel Xeon).", "r²SCAN relaxation of the stack in our DFT code, 10 runs (392 atoms): 361 to 684 s each on 16 vCPUs (AMD EPYC, Intel Xeon)."]}